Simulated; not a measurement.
{"formula": "Cu2SnS3", "space_group": "Cc", "property": "Seebeck coefficient against doping and temperature", "of": {"carriers": "holes"}, "method": {"name": "Boltzmann equation at a constant relaxation time, on HSE06's bands with spin–orbit coupling, as our own script fitted them to its levels and r²SCAN's", "program": "The DFT code and BoltzTraP2 26.3.1", "known_error": "In our tests on five undoped semimetals at 300 K, it had the wrong sign in two, and missed the measured coefficients by 8 to 79 μV/K, while it gave another, Fe₂VAl, a false gap of about 1 eV. In later tests with the DFT code on ScAs and WSi₂, whose bands overlap by over 1 eV, it had the right signs, and missed their small coefficients by up to 7 μV/K. In our tests on 16 doped crystals with gaps under 1 eV in r²SCAN, it missed 66 measured coefficients by 20 μV/K in the median, and nine in ten by under 70."}, "notes": ["BoltzTraP2 interpolated the bands from 419 k-points that symmetry leaves distinct, and misses further points near the edges by about 3 meV.", "The undoped values hang on the gap, and the coefficient above all on the assumption that electrons and holes have the same relaxation time. At 300 and 600 K they hold only for a perfect crystal, since a real one's defects can outnumber so few carriers. At 300 K the coefficient can be tens of μV/K off, since the sums count no state over 18 kT from the Fermi level.", "Each mass is that of one parabolic band with as many holes and the same conductivity or Seebeck coefficient. Those are of the holes alone, and count the undoped crystal's own among them.", "The values without an axis are for grains of all orientations side by side. In so low a symmetry the axes are the conductivity's principal ones, which are found anew at each doping and temperature.", "While one sign of carrier conducts, the coefficient depends on how the relaxation time changes with energy, and not on its length. The second set of values has scattering in proportion to the density of states, which in doped crystals missed measurements by more, nearly always falling short, and sometimes had the wrong sign.", "Doping only moves the Fermi level in the static crystal's bands, which is crude at 10²¹ per cm³. Phonon drag and polarons are left out, and whether the crystal can be so doped or so heated isn't calculated.", "The remaining notes are on the crystal's structure and ground state.", "r²SCAN puts Cu's and Ag's filled d levels too high, so such a compound's gap is typically 0.6 to 1.1 eV too narrow, and can close."], "caution": "Some of these results are doubtful; see the notes after them.", "values": {"net_doping_per_cm3": [1e+18, 1e+19, 1e+20, 1e+21], "seebeck_coefficient_microvolt_per_K": {"300 K": [506, 313, 148, 61], "600 K": [600, 432, 246, 107], "900 K": [1, 459, 309, 142]}, "seebeck_coefficient_with_scattering_by_density_of_states_microvolt_per_K": {"300 K": [409, 223, 84, 24], "600 K": [65, 329, 157, 45], "900 K": [-329, -107, 204, 71]}, "seebeck_coefficient_by_axis_microvolt_per_K": {"best conducting": {"300 K": [508, 313, 138, 49], "600 K": [595, 414, 226, 91], "900 K": [124, 454, 287, 126]}, "second": {"300 K": [491, 305, 175, 70], "600 K": [609, 463, 279, 117], "900 K": [-88, 463, 332, 149]}, "third": {"300 K": [518, 326, 167, 77], "600 K": [610, 467, 281, 129], "900 K": [-108, 469, 343, 165]}}, "conductivity_over_relaxation_time_1e18_per_ohm_m_s": {"300 K": [0.048, 0.47, 4.4, 33], "600 K": [0.042, 0.4, 3.9, 32], "900 K": [0.14, 0.37, 3.4, 30]}, "conductivity_over_relaxation_time_by_axis_1e18_per_ohm_m_s": {"best conducting": {"300 K": [0.1, 0.99, 9.1, 51], "600 K": [0.079, 0.77, 7.3, 49], "900 K": [0.19, 0.63, 5.9, 44]}, "second": {"300 K": [0.025, 0.24, 2.1, 26], "600 K": [0.025, 0.24, 2.4, 25], "900 K": [0.12, 0.25, 2.4, 23]}, "third": {"300 K": [0.02, 0.19, 1.9, 22], "600 K": [0.021, 0.2, 2.0, 22], "900 K": [0.12, 0.22, 2.1, 21]}}, "undoped_seebeck_coefficient_microvolt_per_K": {"300 K": -600, "600 K": -278, "900 K": -170}, "undoped_seebeck_coefficient_with_scattering_by_density_of_states_microvolt_per_K": {"300 K": -945, "600 K": -463, "900 K": -301}, "undoped_seebeck_coefficient_by_axis_microvolt_per_K": {"best conducting": {"300 K": -341, "600 K": -130, "900 K": -76}, "second": {"300 K": -792, "600 K": -375, "900 K": -225}, "third": {"300 K": -814, "600 K": -390, "900 K": -240}}, "undoped_conductivity_over_relaxation_time_1e18_per_ohm_m_s": {"300 K": 1.9e-05, "600 K": 0.015, "900 K": 0.17}, "undoped_conductivity_over_relaxation_time_by_axis_1e18_per_ohm_m_s": {"best conducting": {"300 K": 2.5e-05, "600 K": 0.018, "900 K": 0.21}, "second": {"300 K": 1.7e-05, "600 K": 0.014, "900 K": 0.16}, "third": {"300 K": 1.5e-05, "600 K": 0.012, "900 K": 0.15}}, "undoped_carriers_of_each_sign_per_cm3": {"300 K": 72000000000000.0, "600 K": 7e+16, "900 K": 1e+18}, "fermi_level_below_the_valence_band_top_eV": {"300 K": [-0.08, -0.02, 0.06, 0.23], "600 K": [-0.23, -0.11, 0.02, 0.21], "900 K": [-0.38, -0.24, -0.05, 0.18]}, "conductivity_mass_in_electron_masses": {"300 K": [0.58, 0.59, 0.64, 0.84], "600 K": [0.69, 0.7, 0.72, 0.88], "900 K": [0.8, 0.8, 0.82, 0.95]}, "seebeck_mass_in_electron_masses": {"300 K": [1.1, 1.1, 1.3, 2.1], "600 K": [1.4, 1.4, 1.5, 1.9], "900 K": [1.7, 1.7, 1.7, 1.9]}, "highest_power_factor_over_relaxation_time_1e10_W_per_m_K2_s": {"300 K": 12, "600 K": 37, "900 K": 59}, "doping_at_that_power_factor_per_cm3": {"300 K": 1e+21, "600 K": 9e+20, "900 K": 9e+20}, "seebeck_coefficient_at_that_power_factor_microvolt_per_K": {"300 K": 61, "600 K": 114, "900 K": 146}, "with_a_coefficient_of_at_least_100_microvolt_per_K": {"highest_power_factor_over_relaxation_time_1e10_W_per_m_K2_s": {"300 K": 10}, "doping_at_that_power_factor_per_cm3": {"300 K": 2e+20}, "seebeck_coefficient_at_that_power_factor_microvolt_per_K": {"300 K": 106}}, "gap_of_these_bands_eV": 0.57}, "structure": {"cell": {"a": 6.642, "b": 11.503, "c": 6.664, "beta": 109.65}, "sites": [["Cu", "4a", 0, 0.0816, 0], ["Cu", "4a", 0.0091, 0.2478, 0.4991], ["Sn", "4a", 0.0205, 0.4071, 0.0164], ["S", "4a", 0.3707, 0.0904, 0.1166], ["S", "4a", 0.3752, 0.2608, 0.6348], ["S", "4a", 0.4056, 0.4154, 0.135]], "relaxed_in": "r²SCAN", "starting_structure": "a measured one from the Crystallography Open Database"}, "ground_state": {"method": "r²SCAN", "program": "dft", "energy_above_hull_meV_per_atom": 19, "magnetic_order": "none"}, "notes_on_the_results": {"notes": ["The bands are r²SCAN's, corrected by a fit to HSE06's own levels at 64 k-points. Near the edges the fit misses a point that is left out of it by about 21 meV, on average.", "The bands have a gap of 0.57 eV, against next to no gap or overlap in r²SCAN with spin–orbit coupling.", "Within 0.3 eV of their top, the valence bands have maxima at a point near k = (0, 0.06, 0) (one valley). Here k is in the reciprocal axes of the conventional cell. Near the valence band's top the fit misses one of HSE06's own levels by 50 meV, so a valley there may be only the fit's, and the holes' masses and coefficients may be well off. Valleys with a barrier of under 15 meV between them count as one.", "If the real crystal has a gap, even HSE06 may leave it too narrow or closed, since the structure was relaxed without one, which can move the bonds that set it.", "The undoped crystal's own electrons and holes change the coefficient by 10 μV/K or more up to 10¹⁸ per cm³ at 600 K and up to 10¹⁹ at 900 K, and the second set's often at heavier doping and lower temperature too. Those values hang on the gap, and on giving electrons and holes the same relaxation time.", "The highest power factor is sought among the dopings of 10¹⁷ to 10²¹ per cm³ that give the coefficient the carriers' own sign, and leave the Fermi level within 0.5 eV of the gap. At 300 K it is still rising at one of those limits. At 300 K its coefficient is under 100 μV/K in size, so the carriers' own conduction of heat would leave a poor thermoelectric."]}, "run_times": {"this_property": ["r²SCAN+SOC single point with band energies, 9 runs (12 atoms, 240 k-points): from 1.9 min (bands at 6 k-points) to 7.8 min (bands at 99 k-points) on 16 vCPUs, summing to 33 min.", "Gaussian-process model of a hybrid's correction to the bands, 5 runs: 3 to 4 s each on 4 vCPUs (Intel Xeon), summing to 16 s.", "HSE06+SOC single point with band energies, 5 runs (12 atoms, 3×3×3 k-mesh, light settings): from 9.0 min to 12 min (both of those: bands at 12 k-points) on 16 vCPUs (AMD EPYC), summing to 53 min.", "BoltzTraP2, band interpolation and Boltzmann transport (12 atoms, 14 bands, 419 irreducible k-points): 26 s on 4 vCPUs (Intel Xeon).", "BoltzTraP2, band interpolation and search for valleys (12 atoms, 14 bands, 419 irreducible k-points): 22 s on 4 vCPUs (Intel Xeon).", "Together these used 23 vCPU-hours."]}}